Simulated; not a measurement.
{"formula": "MgCd3Se4", "space_group": "P-43m", "property": "point defect", "of": {"defect": "Cd on Mg's site"}, "method": {"name": "HSE06 supercell at one k-point, with the atoms held where r²SCAN+rVV10 left them after a search in PBEsol, and corrected for its size", "program": "VASP 6.6.1, with our DFT code for the band gap and the permittivities, and pydefect 0.10.1 for the correction", "known_error": "This sort of defect wasn't checked systematically, but donors' levels deeper than 0.1 eV were 0.3 eV from measured ones on average, and anion vacancies' 0.5 eV."}, "notes": ["Charges from +2 to −2 were calculated, in a supercell of 48 atoms whose images lie 10.5 Å apart. There, at one mean-value k-point, away from Γ, VASP relaxed 14 defect structures with PBEsol, and then, with r²SCAN+rVV10, the best at each charge that the defect held. A relaxation stops, often at its first step in the second functional, once it is predicted to gain under 4 meV more in the first or 8 meV in the second, and that gain is counted. One that runs out of steps may have up to 50 meV left. The size correction (after Kumagai and Oba) uses a static permittivity of 8.8.", "VASP then ran HSE06 on one of the defect's structures and on the perfect cell, with the atoms held. Those are the states that were stable in r²SCAN or might become so, and the hybrid hasn't tested any other charge. The valence-band top is the perfect cell's highest level, moved by r²SCAN's step from its k-point to the true top, and the gap of 2.0 eV is HSE06's by our DFT code.", "An electron that might trap itself beside it wasn't sought. Only the nearest neighbours are listed, so longer bonds may be left out.", "The remaining notes are on the crystal's structure and ground state.", "The gap in r²SCAN+rVV10 is typically 20 to 30% too narrow, by our tests."], "values": {"host_band_gap_eV": 2.04, "stable_charges": [0], "transition_levels": []}, "structure": {"cell": {"a": 6.057}, "sites": [["Mg", "1a", 0, 0, 0], ["Cd", "3c", 0, 0.5, 0.5], ["Se", "4e", 0.2446, 0.2446, 0.2446]], "relaxed_in": "r²SCAN+rVV10", "starting_structure": "a calculated one from the Open Quantum Materials Database"}, "ground_state": {"method": "r²SCAN+rVV10", "program": "our DFT code", "energy_above_hull_meV_per_atom": 8, "magnetic_order": "none"}, "notes_on_the_results": {"notes": ["The defect is neutral at every Fermi level, with no level found in the gap. No positive state was found to be stable in the gap. No negative state was found to be stable in the gap.", "Counting from the valence-band top, the study from r²SCAN+rVV10's energies, in the same gap, has no level in the gap.", "At a charge of 0, it has 4 Se at 2.65 Å, where Mg had 4 Se at 2.57 Å."]}, "run_times": {"this_property": ["Our DFT code, r²SCAN single point, 2 runs (8 atoms): 5 s (54 k-points) and 8 s (256 k-points) on 4 vCPUs.", "Our DFT code, r²SCAN single point with band energies, 3 runs (8 atoms): from 3 s (54 k-points, bands at 2 k-points) to 10 s (5×5×5 k-mesh, bands at 4 k-points) on 4 vCPUs, summing to 23 s.", "Our DFT code, HSE06 single point (8 atoms, 54 k-points): 14 s on 16 vCPUs (AMD EPYC).", "Our DFT code, r²SCAN DFPT Γ-point phonons, permittivity and Born charges with their ground state (8 atoms, 5×5×5 k-mesh, further k-points of its own for the field's response): 40 s on 16 vCPUs (AMD EPYC).", "pydefect, finite-size charge corrections, 16 runs: 2 to 3 s each on 4 vCPUs (AMD EPYC), summing to 43 s.", "Its runs, timed or not, include those on the perfect crystal, and the semilocal search for the defect's structures."]}}